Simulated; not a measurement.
{"formula": "FrAtCl2", "space_group": "R-3m", "property": "effective masses", "method": {"name": "r²SCAN+rVV10 without spin–orbit coupling or phonons, as the bare bands' conductivity masses, averaged over each edge's carriers at 300 K", "program": "The DFT code and BoltzTraP2 26.3.1", "known_error": "Without spin–orbit coupling, masses in compounds of Tl, Pb, Bi, Po or At can be far off, and in our tests on two lead chalcogenides were about four times the measured ones or more."}, "notes": ["A carrier's mass is the harmonic mean over directions.", "The distance to the next band is the least at one k-point, among the states within 0.1 eV of the edge.", "Spin–orbit coupling on its heavy atoms can change the masses markedly.", "Coordinates of k are in the reciprocal axes of the conventional cell.", "The remaining notes are on the crystal's structure and ground state.", "Nearly all the compounds of At and Fr from which the hull is built are copies of like elements' compounds, so a missing competing phase is likelier than usual.", "Spin–orbit coupling, left out unless a result names it, is strong in At. In our r²SCAN tests it raised four astatides' formation energies by 0.2 eV per At atom, lowered KAtF₄'s by as much, and narrowed the astatides' gaps by up to 0.9 eV.", "The gap of a halide in r²SCAN+rVV10 is typically 25 to 35% too narrow, by our tests.", "With spin–orbit coupling a gap in r²SCAN+rVV10 is usually too narrow, so it needn't be nearer the real one than the gap without."], "values": {"electron_mass_mₑ": 0.88, "electron_masses_by_direction_mₑ": {"in the ab plane": 2.1, "along c": 0.41}, "electron_density_of_states_mass_mₑ": 1.7, "effective_density_of_conduction_states_at_300_K_per_cm3": 5.7e+19, "conduction_bottom_at": "near k = (0, 0, 0.64)", "distance_to_the_next_conduction_band_eV": 3.06, "hole_mass_mₑ": 1.5, "hole_masses_by_direction_mₑ": {"in the ab plane": 2.2, "along c": 0.91}, "hole_density_of_states_mass_mₑ": 3.6, "effective_density_of_valence_states_at_300_K_per_cm3": 1.7e+20, "valence_top_at": "zone-boundary point k = (0, 0.5, 1)", "distance_to_the_next_valence_band_eV": 0.26}, "structure": {"cell": {"a": 6.352, "c": 12.566}, "sites": [["Fr", "3a", 0, 0, 0], ["At", "3b", 0, 0, 0.5], ["Cl", "6c", 0, 0, 0.2907]], "relaxed_in": "r²SCAN+rVV10", "starting_structure": "a guess, made by putting other elements into another crystal's structure, with its cell estimated from like compounds, by learned potentials and a fit to DFT's volumes"}, "ground_state": {"method": "r²SCAN+rVV10", "program": "dft", "energy_above_hull_meV_per_atom": 0, "magnetic_order": "none"}, "run_times": {"this_property": ["r²SCAN+rVV10 single point with band energies, 2 runs (4 atoms, 4×4×4 k-mesh): 13 s (bands at 50 k-points) and 28 s (bands at 255 k-points) on 4 vCPUs (Intel Xeon).", "r²SCAN+rVV10 single point with band energies, 3 runs (4 atoms, 4×4×4 k-mesh): from 9 s to 12 s (both of those: bands at 320 k-points) on 16 vCPUs (Intel Xeon), summing to 31 s.", "BoltzTraP2, band interpolation and Boltzmann transport (4 atoms, 3 bands, 543 irreducible k-points): 6 s on 4 vCPUs (AMD EPYC).", "Together these used 11 vCPU-minutes."]}}